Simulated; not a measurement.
{"material": "amorphous SiO₂/largely crystalline HfO₂ with an oxide layer of 75% Ba and 25% Cs", "family": "dipole layers between amorphous silica and largely crystalline hafnia", "design": {"dopant": "Ba", "codopant": "Cs", "share": 25}, "added_cations_1e14_per_cm2": {"Ba": 5.44, "Cs": 1.81}, "method": "Learned potentials made this structure. NEP89 quenched the two films, and PET-MAD relaxed them, and then, with every mass set to 25 u, melted the middle of the stack at 5000 K, held it at 3200 K for 4.5 ps, cooled it to 1400 K in 9 ps and then to 100 K, and relaxed it. r²SCAN at 500 eV (PAW, Γ point, dipole correction) then relaxed it for up to 12 steps, towards 0.12 eV/Å. Atoms tagged 0 stayed where the potentials put them, and those tagged 2 moved as one body. The undoped stacks' and crystalline oxides' values were calculated beforehand in the DFT code, with the same PAW files. A threshold shift is the vacuum step of a blank, which is the same stack with a layer of HfO₂, less this stack's.", "check_against_measurements": "This method missed its check: for six elements, differences between mean shifts were 0.32 V off, where 0.25 was allowed and predicting no change gives 0.44. That supports a large change's direction, and not its size. The other quantities are unchecked. No measured shift was compared for Ba. No measured shift was compared for Cs.", "limits": "There is no silicon channel, gate metal or fixed charge, and the layer was put at the interface by hand. The potentials have no explicit long-range electrostatics. PET-MAD's energies favour large dipoles more than r²SCAN's do, so it probably exaggerates differences between layers. The slab's free faces can set its gap. The melt's height is fixed by an assumed volume for each oxide, which the added thickness mostly repeats.", "note": "This is one small glass. Its step scatters from glass to glass by 0.6 to 1.2 V, depending on the layer, so only the mean of many is a prediction. A state's shares are as the DFT code divides it among the atoms, and another division would give other shares.", "zero_of_the_shifts": "The blank only adds HfO₂ to HfO₂, which should shift nothing, yet its vacuum step lies 0.26 ± 0.05 V from that of the stack with no layer, for an unknown cause. So the zero of these shifts is unsure by about that much, and those from the blank were mostly more negative than the measured ones.", "threshold_shift_of_all_cells_V": {"mean": -1.542, "standard_error": 0.089, "cells": 127, "mean_from_the_stack_with_no_layer": -1.273}, "r2SCAN": {"vacuum_step_hafnia_less_silica_eV": -0.043, "slab_gap_eV": 3.696, "highest_filled_state_shares": {"Si": 0.03, "O": 0.95, "Hf": 0.0, "Cs": 0.0, "Ba": 0.02}, "lowest_empty_state_shares": {"Si": 0.11, "O": 0.62, "Hf": 0.06, "Cs": 0.05, "Ba": 0.16}, "threshold_shift_V": -1.651, "largest_force_left_eV_per_angstrom": 0.688, "dopants": {"Ba": {"effective_coordination_number": 5.49, "oxygen_bond_angstrom": 2.724, "share_of_its_oxygens_on_Si": 0.76, "share_of_its_oxygens_on_Hf": 0.32}, "Cs": {"effective_coordination_number": 5.11, "oxygen_bond_angstrom": 3.116, "share_of_its_oxygens_on_Si": 0.45, "share_of_its_oxygens_on_Hf": 0.73}}, "Si_O_Si_bridges": 43, "oxygens_on_one_Si": 11, "O_O_bonds": 0}, "structure_from_the_learned_potentials": {"cell_angstrom": [10.5, 10.5, 30.0], "elements": "Si O O O O O Si O O O O O Si Si O Si O O O Si O O O Si O Si Si Si O O Si Si O Si Si Si O O O Si Si O Si O O Si O O O O O Si O Si O O O O Si O Si O Si O O O O O O O O O O O O O O O Hf Hf O O O O O Hf Hf Hf Hf O O O O O O O Hf O Hf Hf O Hf O Hf Hf O O O O O Hf O O O O O O Hf O O O Hf O O Hf Hf O Hf O O Hf O Hf Hf O Hf O O O O O O Hf Hf Cs O Ba O Cs Ba O O Ba Ba Ba O O O Ba", "tags": "110111110011111110000100100001110110001000001000001010101010001011100111111222121221212111212211212222212221112112122112121111122212212211122211111111111111111", "positions_angstrom": [[9.936, 2.044, 11.714], [4.284, 4.642, 12.043], [5.498, 1.942, 7.883], [6.62, 9.157, 12.293], [9.043, 9.565, 12.996], [2.982, 6.77, 10.8], [2.129, 6.218, 9.523], [6.489, 3.974, 18.901], [8.62, 5.064, 6.784], [3.021, 6.167, 8.09], [10.252, 1.288, 13.135], [8.351, 7.668, 11.261], [5.654, 8.66, 11.068], [8.665, 0.661, 13.224], [3.482, 6.905, 13.42], [0.8, 4.694, 11.772], [5.329, 7.109, 11.451], [2.45, 4.68, 5.88], [6.457, 4.384, 8.112], [3.416, 8.642, 6.344], [3.221, 0.674, 7.523], [8.3, 5.841, 9.29], [1.993, 8.897, 7.14], [6.089, 3.212, 7.061], [3.899, 0.424, 18.933], [8.752, 9.887, 7.406], [2.376, 6.126, 6.575], [6.188, 8.374, 7.895], [5.011, 3.895, 6.058], [3.854, 1.52, 9.948], [4.02, 6.323, 12.061], [3.571, 0.634, 11.335], [9.232, 0.253, 6.106], [8.614, 6.093, 10.882], [6.728, 3.947, 17.226], [0.744, 7.982, 7.667], [3.233, 3.182, 7.876], [9.786, 8.64, 7.578], [1.072, 7.475, 9.196], [7.53, 5.58, 7.899], [8.826, 3.444, 6.685], [0.48, 1.343, 7.723], [0.002, 1.269, 6.164], [3.533, 9.895, 5.314], [0.915, 5.356, 13.285], [3.462, 3.5, 6.277], [7.404, 2.807, 6.213], [4.726, 8.61, 7.278], [8.807, 0.345, 8.725], [3.287, 2.171, 5.37], [8.012, 7.347, 13.955], [3.953, 1.818, 8.425], [8.328, 1.511, 11.775], [2.821, 0.724, 5.917], [1.47, 4.886, 10.129], [9.991, 2.781, 5.757], [4.535, 9.828, 11.136], [9.069, 2.975, 8.227], [7.967, 8.332, 12.71], [6.768, 6.92, 7.477], [9.789, 1.638, 8.784], [0.836, 6.633, 6.737], [3.402, 3.313, 12.689], [7.237, 9.408, 7.231], [2.151, 0.113, 11.713], [10.459, 1.682, 10.236], [9.984, 3.624, 11.846], [3.229, 7.18, 5.663], [1.272, 0.677, 5.403], [7.667, 5.1, 11.727], [10.169, 5.992, 11.294], [6.165, 8.617, 9.506], [1.098, 5.57, 20.939], [9.073, 5.565, 20.999], [1.303, 3.991, 18.903], [10.164, 5.526, 24.637], [2.107, 5.532, 24.676], [7.675, 3.784, 22.868], [2.525, 2.081, 18.967], [0.959, 0.277, 24.257], [9.046, 2.062, 21.024], [10.201, 3.776, 22.679], [2.108, 9.026, 24.676], [9.138, 7.293, 18.99], [4.909, 5.538, 24.618], [10.479, 0.244, 20.485], [3.539, 9.031, 23.142], [10.495, 3.791, 20.557], [2.502, 5.561, 19.515], [3.802, 9.0, 20.894], [4.91, 2.038, 24.62], [1.291, 0.219, 18.785], [10.201, 7.278, 22.68], [4.95, 7.283, 22.659], [1.048, 2.029, 20.554], [3.949, 7.051, 18.984], [8.792, 5.534, 23.164], [1.392, 7.22, 18.917], [8.792, 2.034, 23.164], [0.959, 7.279, 24.258], [7.677, 7.286, 22.868], [6.2, 0.286, 24.251], [4.909, 9.035, 24.616], [2.599, 9.051, 18.91], [0.961, 3.778, 24.259], [2.421, 0.278, 22.858], [4.949, 3.781, 22.663], [3.834, 5.531, 21.067], [9.071, 3.794, 19.107], [6.344, 5.513, 20.806], [6.202, 3.785, 24.251], [3.795, 3.888, 19.074], [7.224, 9.292, 17.338], [7.349, 5.536, 24.681], [3.807, 2.079, 21.01], [2.424, 3.781, 22.861], [10.164, 9.034, 24.636], [7.825, 8.93, 19.13], [6.607, 7.196, 18.983], [2.111, 2.027, 24.676], [6.284, 9.26, 20.386], [6.202, 7.286, 24.248], [7.398, 2.436, 17.215], [1.086, 9.055, 20.685], [5.21, 7.28, 20.511], [7.854, 5.597, 19.345], [3.208, 8.909, 17.105], [3.54, 2.031, 23.144], [7.352, 2.037, 24.686], [7.673, 0.287, 22.87], [5.137, 3.788, 20.533], [7.349, 9.037, 24.682], [3.54, 5.533, 23.144], [4.952, 0.295, 20.59], [2.421, 7.281, 22.857], [8.791, 9.037, 23.162], [9.069, 9.02, 20.988], [7.73, 5.227, 17.109], [6.281, 1.874, 20.326], [4.948, 0.284, 22.663], [10.169, 2.028, 24.632], [10.2, 0.274, 22.677], [10.5, 7.361, 20.553], [7.934, 2.123, 19.245], [10.271, 1.443, 16.344], [1.952, 3.386, 12.025], [6.376, 3.202, 10.861], [4.213, 1.881, 12.271], [9.883, 8.055, 16.27], [5.445, 7.692, 16.615], [3.536, 3.227, 14.268], [7.774, 1.085, 14.423], [4.904, 1.488, 15.844], [8.858, 4.962, 14.015], [2.832, 4.653, 15.962], [8.912, 0.34, 19.034], [2.669, 2.279, 17.039], [5.408, 4.048, 16.341], [1.225, 8.303, 12.213]]}, "structure_after_r2SCAN": {"cell_angstrom": [10.5, 10.5, 30.0], "elements": "Si O O O O O Si O O O O O Si Si O Si O O O Si O O O Si O Si Si Si O O Si Si O Si Si Si O O O Si Si O Si O O Si O O O O O Si O Si O O O O Si O Si O Si O O O O O O O O O O O O O O O Hf Hf O O O O O Hf Hf Hf Hf O O O O O O O Hf O Hf Hf O Hf O Hf Hf O O O O O Hf O O O O O O Hf O O O Hf O O Hf Hf O Hf O O Hf O Hf Hf O Hf O O O O O O Hf Hf Cs O Ba O Cs Ba O O Ba Ba Ba O O O Ba", "tags": "110111110011111110000100100001110110001000001000001010101010001011100111111222121221212111212211212222212221112112122112121111122212212211122211111111111111111", "positions_angstrom": [[10.008, 2.253, 11.733], [4.402, 4.943, 11.77], [5.498, 1.942, 7.883], [6.832, 9.569, 11.954], [9.222, 9.83, 12.715], [3.175, 7.066, 10.617], [2.231, 6.346, 9.522], [8.005, 5.74, 18.575], [8.62, 5.064, 6.784], [3.021, 6.167, 8.09], [10.275, 1.534, 13.186], [8.483, 7.84, 11.096], [5.681, 8.942, 11.012], [8.746, 0.833, 13.179], [3.525, 7.136, 13.247], [0.935, 4.937, 11.785], [5.485, 7.412, 11.512], [2.45, 4.68, 5.88], [6.457, 4.384, 8.112], [3.416, 8.642, 6.344], [3.221, 0.674, 7.523], [8.301, 5.864, 9.263], [1.993, 8.897, 7.14], [6.089, 3.212, 7.061], [5.472, 2.322, 18.583], [8.752, 9.887, 7.406], [2.376, 6.126, 6.575], [6.188, 8.374, 7.895], [5.011, 3.895, 6.058], [3.831, 1.619, 9.956], [4.137, 6.592, 11.907], [3.6, 0.888, 11.428], [9.232, 0.253, 6.106], [8.673, 6.228, 10.82], [8.15, 5.674, 16.932], [0.744, 7.982, 7.667], [3.233, 3.182, 7.876], [9.786, 8.64, 7.578], [1.1, 7.527, 9.191], [7.53, 5.58, 7.899], [8.826, 3.444, 6.685], [0.48, 1.343, 7.723], [0.002, 1.269, 6.164], [3.533, 9.895, 5.314], [1.024, 5.864, 13.122], [3.462, 3.5, 6.277], [7.404, 2.807, 6.213], [4.726, 8.61, 7.278], [8.807, 0.345, 8.725], [3.287, 2.171, 5.37], [7.998, 7.824, 13.784], [3.953, 1.818, 8.425], [8.384, 1.795, 11.806], [2.821, 0.724, 5.917], [1.686, 5.025, 10.225], [9.991, 2.781, 5.757], [4.508, 10.026, 11.208], [9.069, 2.975, 8.227], [8.09, 8.652, 12.455], [6.768, 6.92, 7.477], [9.789, 1.638, 8.784], [0.836, 6.633, 6.737], [3.655, 3.702, 12.692], [7.237, 9.408, 7.231], [2.195, 0.393, 11.888], [10.446, 1.775, 10.241], [10.18, 3.812, 11.848], [3.229, 7.18, 5.663], [1.272, 0.677, 5.403], [7.737, 5.295, 11.723], [10.234, 6.101, 11.122], [6.092, 8.757, 9.446], [2.69, 7.476, 20.59], [10.644, 7.437, 20.639], [2.858, 5.896, 18.587], [11.762, 7.432, 24.266], [3.705, 7.438, 24.306], [9.273, 5.69, 22.498], [4.025, 3.951, 18.762], [2.557, 2.182, 23.886], [10.607, 3.978, 20.65], [11.799, 5.681, 22.309], [3.706, 10.931, 24.306], [10.748, 9.056, 18.618], [6.506, 7.444, 24.248], [12.038, 2.098, 20.138], [5.137, 10.936, 22.771], [12.034, 5.711, 20.191], [4.076, 7.463, 19.152], [5.413, 10.891, 20.534], [6.508, 3.943, 24.249], [2.868, 2.064, 18.536], [11.799, 9.184, 22.31], [6.548, 9.188, 22.289], [2.574, 3.924, 20.252], [5.523, 8.976, 18.628], [10.39, 7.439, 22.794], [2.97, 9.116, 18.55], [10.389, 3.939, 22.793], [2.557, 9.184, 23.888], [9.275, 9.191, 22.498], [7.798, 2.192, 23.881], [6.507, 10.941, 24.245], [4.183, 10.903, 18.625], [2.558, 5.683, 23.888], [4.019, 2.184, 22.488], [6.547, 5.687, 22.293], [5.418, 7.433, 20.685], [10.618, 5.691, 18.721], [7.907, 7.376, 20.42], [7.799, 5.69, 23.881], [5.345, 5.776, 18.688], [9.257, 10.823, 16.78], [8.947, 7.441, 24.31], [5.376, 3.981, 20.643], [4.021, 5.687, 22.491], [11.762, 10.94, 24.265], [9.523, 10.738, 18.664], [8.208, 9.076, 18.628], [3.708, 3.933, 24.306], [7.867, 11.208, 19.799], [7.799, 9.191, 23.878], [9.021, 4.276, 16.826], [2.678, 10.91, 20.383], [6.804, 9.193, 20.122], [9.381, 7.433, 18.992], [4.741, 10.86, 16.768], [5.138, 3.936, 22.774], [8.949, 3.943, 24.316], [9.271, 2.193, 22.499], [6.668, 5.664, 20.171], [8.946, 10.942, 24.312], [5.137, 7.438, 22.773], [6.581, 2.184, 20.218], [4.018, 9.186, 22.486], [10.389, 10.942, 22.792], [10.661, 10.88, 20.585], [9.032, 7.049, 16.77], [7.877, 3.734, 19.987], [6.546, 2.189, 22.292], [11.766, 3.933, 24.262], [11.797, 2.18, 22.307], [12.088, 9.225, 20.203], [9.533, 3.981, 18.892], [12.063, 2.591, 15.754], [2.11, 3.727, 12.298], [6.474, 3.387, 10.844], [4.289, 2.19, 12.244], [11.273, 8.836, 15.877], [7.199, 9.395, 16.188], [4.19, 3.895, 14.149], [7.673, 0.964, 14.287], [5.829, 2.574, 15.837], [9.079, 5.482, 13.965], [4.325, 6.018, 15.603], [10.481, 2.208, 18.666], [3.962, 3.987, 16.852], [6.886, 5.577, 15.968], [1.22, 8.488, 11.982]]}, "run_times": ["melt and quench of 2 cells with the learned potential PET-MAD, 64 runs (159 atoms): 1,975 to 6,452 s each on 4 vCPUs (AMD EPYC, Intel Xeon).", "r²SCAN relaxation, 127 runs (159 atoms): 155 to 1,009 s each on 16 vCPUs (AMD EPYC, Intel Xeon).", "HSE06 single point, 4 runs (159 atoms): 439 to 896 s each on 16 vCPUs (AMD EPYC, Intel Xeon).", "r²SCAN relaxation (159 atoms): 468 s on 16 vCPUs (AMD EPYC)."]}